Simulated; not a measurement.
{"formula": "TlBr", "space_group": "Pm-3m", "property": "the gap and the moments in a hybrid functional", "method": {"name": "a hybrid functional, starting from the crystal as relaxed in r²SCAN+rVV10", "program": "dft", "settings": {"hybrid": "B3LYP"}, "run_in": "B3LYP", "as_run": ["The DFT code calculated the crystal as relaxed in r²SCAN+rVV10, with no atom moved, in B3LYP, which has 20% exact exchange at every range, with parameters fitted to molecules."], "in_general": "Bands and any moments are made self-consistent in the hybrid from the ground state's magnetic order, with atoms held and without spin–orbit coupling. The less a crystal screens, the more exact exchange it needs. In our tests against 125 nonmagnetic solids' measured gaps, HSE06 was mostly nearer where PBE0 gave under 5 eV, which averaged 0.5 too wide. PBE0 was nearer above. Beyond 6.5 eV both fell short. The DFT code gives the levels and the moments, and our own scripts find the band edges among them.", "caveats": ["Spin–orbit coupling, which is left out, may narrow this gap. In our tests on 202 insulators with thallium, pooled over methods from PBE and r²SCAN to hybrids and G₀W₀, it took 0.15 eV off the gap in the median, and up to 1.0."]}, "notes": ["The DFT code calculated the crystal as relaxed in r²SCAN+rVV10, with no atom moved, in B3LYP, which has 20% exact exchange at every range, with parameters fitted to molecules."], "structure": {"cell": {"a": 3.946}, "sites": [["Tl", "1a", 0, 0, 0], ["Br", "1b", 0.5, 0.5, 0.5]], "relaxed_in": "r²SCAN+rVV10", "starting_structure": "a measured one from the Crystallography Open Database"}, "values": {"band_gap_by_B3LYP_in_eV": 2.97}, "notes_on_the_results": {"notes": ["Band gap (B3LYP): 2.97 eV, direct, at X. Spin–orbit coupling, which is left out, may narrow this gap. In our tests on 202 insulators with thallium, pooled over methods from PBE and r²SCAN to hybrids and G₀W₀, it took 0.15 eV off the gap in the median, and up to 1.0. r²SCAN+rVV10's own gap is 2.18 eV, and direct."]}, "run_times": {"this_calculation": ["B3LYP single point with band energies (2 atoms, 128 k-points, bands at 1 k-point): 4 s on 16 vCPUs (Intel Xeon)."]}}